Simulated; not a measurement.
{"material": "amorphous Si₁₈S₅₁Se₃₁", "family": "infrared chalcogenide glasses", "design": {"base": "S", "second": "Si", "second_percent": 18, "third": "Se", "third_percent": 31, "fourth": null, "fourth_percent": 0}, "nominal_atomic_percent": {"S": 51.0, "Se": 31.0, "Si": 18.0}, "method": "One cell of this glass, which learned potentials quenched from the melt and DFT then relaxed. One cell's values scatter about the glass's. The melts were cooled under a load, which was chosen to bring six trial glasses near their measured densities. So fast a quench leaves more disorder than a real glass has, and the composition may really crystallise or unmix. VASP then calculated the cells in r²SCAN+rVV10 at one k-point, without spin. A cell counts as relaxed if no force is over 0.15 eV/Å. A learned potential proposes how the ions follow a strain or a field, and directions in which it slides are pinned. That can leave one cell's modulus a fifth too high. The moduli are Voigt's averages, an upper bound. Neighbours are counted within 0.4 Å of the sum of their covalent radii but not across four-membered rings, and their means are over the atoms. The mean bond length averages each kind of bond's median. The formation energy is from the elements' crystals and molecules, whose runs had their own cutoff and k-meshes, with no correction. The electrons' responses are plain r²SCAN's. The spectrum is of independent electrons on a finer mesh, with the empty bands raised by HSE06's shift. Tauc's line is fitted where α is 100,000 to 400,000 per cm. The index is at 1550 nm, from that spectrum alone. The index leaves out the defects' absorption, below the Tauc gap or under 0.25 eV in r²SCAN. A nearly gapless cell's index can be a fifth from the others'.", "check_against_measurements": {"summary": "Against measurements on chalcogenide films and glasses, this method's mean error, and its root-mean-square error in a change, were: density 3% low and 4% (32 cases, and 1 with no value); Young's modulus 14% low and 20% (32 cases); index 7% high and 11% (18 cases); dielectric constant κ 4% high and 24% (8 cases, and 2 with no value); Tauc gap 22% low and 29% (27 cases). Over amorphous materials of all sorts, they were 1% high and 2% for 50 bond lengths, and 1% high and 13% for 53 coordination numbers. Between like materials the Tauc gap did no better than predicting no change. There were too few cases to judge dielectric constant κ. No formation energy or thermal conductivity was compared.", "properties": {"density": {"bar": "met", "least_change_taken_as_resolved": "10%"}, "Young's modulus": {"bar": "missed, with an error in a change of 20%, against a bar of 13% and 44% for predicting no change", "least_change_taken_as_resolved": "22%"}, "refractive index": {"bar": "missed, with an error in a change of 11%, against a bar of 3.5% and 22% for predicting no change", "least_change_taken_as_resolved": "13%"}, "mean bond length": {"bar": "missed, with an error in a change of 2.7% among films, against a bar of 2% and 22% for predicting no change", "least_change_taken_as_resolved": "4%"}, "mean coordination number": {"bar": "missed, with an error in a change of 13% (15% among films), against a bar of 10% and 69% for predicting no change", "least_change_taken_as_resolved": "17%"}}, "failed": {"Tauc gap, between like materials": "an error in a change of 29%, against a bar of 9% and 24% for predicting no change"}}, "atoms_in_the_cell": {"S": 51, "Se": 31, "Si": 18}, "density_g_per_cm3": 2.616, "youngs_modulus_gpa": 10.237, "mean_coordination": 2.36, "mean_bond_length_angstrom": 2.184, "formation_energy_ev_per_atom": -0.286, "bulk_modulus_gpa": 7.441, "shear_modulus_gpa": 4.028, "failures": [], "structure_from_the_learned_potential": {"cubic_cell_side_angstrom": 14.166, "positions_angstrom": {"S": [[4.896, 9.685, 10.74], [2.49, 12.649, 3.409], [13.447, 0.907, 5.592], [8.205, 8.907, 4.349], [3.972, 13.046, 12.338], [3.6, 1.917, 4.673], [11.454, 12.63, 4.55], [5.485, 7.166, 5.465], [0.138, 7.06, 3.376], [3.74, 1.173, 7.824], [11.493, 10.49, 9.934], [5.885, 1.796, 2.215], [8.633, 7.347, 7.2], [12.842, 7.718, 2.174], [5.932, 8.009, 1.765], [3.667, 7.29, 13.142], [3.639, 10.358, 0.793], [2.741, 8.329, 7.326], [9.772, 3.212, 13.851], [10.637, 2.607, 12.113], [6.034, 3.917, 6.565], [5.888, 9.861, 7.273], [7.002, 7.331, 12.571], [9.127, 8.024, 1.128], [3.81, 1.082, 9.803], [2.753, 4.976, 6.431], [10.69, 6.346, 12.954], [5.924, 12.78, 4.706], [0.768, 10.028, 9.161], [12.463, 12.89, 1.129], [4.959, 6.496, 8.812], [7.873, 13.148, 5.189], [7.011, 2.027, 3.963], [9.324, 12.33, 1.724], [0.845, 3.736, 4.205], [8.589, 11.865, 6.651], [5.644, 0.59, 7.058], [2.526, 13.311, 13.748], [13.66, 12.874, 8.286], [8.081, 9.483, 10.06], [6.397, 12.499, 9.385], [9.964, 5.847, 4.121], [0.526, 6.163, 13.743], [2.789, 12.056, 6.953], [10.789, 1.252, 3.03], [11.266, 10.127, 13.57], [4.609, 4.978, 3.378], [13.117, 2.513, 6.864], [13.613, 12.122, 11.782], [3.51, 9.701, 4.295], [11.649, 1.72, 8.037]], "Se": [[6.899, 2.978, 9.871], [10.342, 6.867, 8.529], [3.855, 5.296, 12.4], [13.832, 7.711, 12.315], [2.61, 3.005, 1.233], [0.151, 10.594, 5.491], [10.031, 1.499, 6.502], [7.132, 10.581, 13.512], [0.678, 2.337, 2.485], [13.437, 5.223, 4.382], [11.657, 8.448, 5.536], [12.285, 6.222, 11.438], [3.064, 13.123, 10.345], [0.169, 2.473, 10.308], [6.028, 11.832, 2.639], [11.791, 9.328, 3.366], [10.112, 13.02, 12.352], [12.335, 1.276, 12.677], [8.176, 4.839, 10.431], [8.457, 12.874, 8.598], [1.362, 5.9, 9.606], [5.088, 2.101, 12.987], [7.072, 1.657, 11.811], [2.057, 7.258, 0.58], [7.875, 5.42, 3.42], [14.15, 2.699, 12.707], [10.097, 4.614, 9.027], [2.07, 3.575, 9.763], [11.103, 4.857, 0.355], [1.794, 11.251, 14.144], [5.344, 4.198, 13.992]], "Si": [[6.298, 10.377, 9.292], [9.565, 7.57, 5.304], [5.549, 2.104, 5.548], [6.76, 9.25, 11.703], [10.732, 12.057, 0.164], [4.856, 8.015, 7.312], [10.997, 13.336, 2.604], [4.183, 2.93, 2.888], [11.602, 11.366, 11.855], [0.835, 11.395, 7.494], [11.428, 0.556, 4.951], [7.787, 7.586, 2.732], [4.682, 5.199, 5.519], [2.932, 6.341, 8.065], [13.446, 11.394, 9.794], [2.261, 11.258, 5.028], [3.88, 11.149, 2.765], [7.291, 8.476, 0.179]]}}, "structure_relaxed_by_dft": {"cubic_cell_side_angstrom": 14.281, "positions_angstrom": {"S": [[4.929, 9.767, 10.832], [2.404, 12.678, 3.479], [13.523, 0.915, 5.593], [8.263, 8.995, 4.366], [4.209, 13.03, 12.407], [3.619, 1.962, 4.751], [11.564, 12.724, 4.585], [5.519, 7.215, 5.521], [0.18, 7.148, 3.356], [3.845, 1.181, 7.964], [11.666, 10.576, 10.072], [5.888, 1.878, 2.275], [8.689, 7.45, 7.24], [12.901, 7.734, 2.229], [5.971, 8.081, 1.804], [3.69, 7.278, 13.321], [3.534, 10.368, 0.882], [2.81, 8.364, 7.485], [9.872, 3.33, 13.824], [10.697, 2.641, 12.101], [6.059, 3.951, 6.616], [5.948, 9.897, 7.364], [6.999, 7.4, 12.715], [9.167, 8.132, 1.133], [3.975, 0.941, 9.917], [2.803, 5.017, 6.577], [10.683, 6.542, 12.856], [5.932, 12.985, 4.63], [0.853, 10.172, 9.33], [12.509, 13.058, 1.148], [5.091, 6.541, 8.88], [7.884, 13.274, 5.096], [7.03, 2.122, 3.991], [9.401, 12.359, 1.751], [0.84, 3.829, 4.303], [8.542, 11.821, 6.427], [5.706, 0.607, 7.078], [2.765, 13.424, 13.793], [13.793, 12.961, 8.383], [8.114, 9.541, 10.191], [6.527, 12.551, 9.312], [10.025, 5.95, 4.138], [0.507, 6.109, 13.828], [2.802, 12.177, 7.027], [10.759, 1.208, 3.083], [11.413, 10.235, 13.708], [4.589, 5.029, 3.458], [13.223, 2.541, 6.855], [13.728, 12.284, 11.906], [3.572, 9.803, 4.417], [11.776, 1.784, 8.06]], "Se": [[6.853, 3.126, 9.99], [10.371, 6.945, 8.61], [3.9, 5.329, 12.474], [13.96, 7.755, 12.49], [2.582, 3.029, 1.311], [0.186, 10.592, 5.655], [10.138, 1.526, 6.547], [7.13, 10.651, 13.633], [0.679, 2.399, 2.617], [13.611, 5.383, 4.484], [11.72, 8.548, 5.565], [12.391, 6.411, 11.445], [3.328, 13.059, 10.406], [0.243, 2.446, 10.251], [5.928, 12.002, 2.584], [11.951, 9.398, 3.391], [10.179, 13.077, 12.471], [12.37, 1.257, 12.595], [8.164, 4.956, 10.581], [8.578, 12.683, 8.432], [1.573, 5.898, 9.858], [5.139, 2.106, 13.111], [7.106, 1.745, 11.886], [2.05, 7.117, 0.623], [7.94, 5.514, 3.438], [14.268, 2.586, 12.647], [10.086, 4.715, 9.164], [2.189, 3.544, 9.875], [11.1, 5.07, 0.153], [1.842, 11.469, 14.269], [5.342, 4.212, 14.1]], "Si": [[6.347, 10.424, 9.382], [9.618, 7.663, 5.338], [5.576, 2.148, 5.592], [6.774, 9.308, 11.822], [10.82, 12.149, 0.187], [4.922, 8.05, 7.388], [11.043, 13.416, 2.644], [4.173, 2.987, 2.958], [11.736, 11.47, 11.988], [0.871, 11.487, 7.623], [11.495, 0.544, 4.981], [7.845, 7.678, 2.741], [4.701, 5.254, 5.598], [3.035, 6.377, 8.214], [13.604, 11.512, 9.93], [2.266, 11.322, 5.13], [3.82, 11.212, 2.832], [7.313, 8.554, 0.202]]}}, "run_times": ["melt and quench on a learned NEP in LAMMPS, and an anneal on PET-MAD-S 1.6, 6 runs (100 atoms): 1,027 to 1,632 s each on 4 vCPUs (AMD EPYC).", "r²SCAN+rVV10 relaxation in VASP, 6 runs (100 atoms): 416 to 5,177 s each on 16 vCPUs (AMD EPYC).", "r²SCAN response to a field in VASP, 3 runs (100 atoms): 1,419 to 1,933 s each on 16 vCPUs (AMD EPYC).", "r²SCAN+rVV10 force constants in VASP, 3 runs (100 atoms): 726 to 886 s each on 16 vCPUs (AMD EPYC).", "r²SCAN+rVV10 elastic constants in VASP, 5 runs (100 atoms): 997 to 2,588 s each on 16 vCPUs (AMD EPYC).", "HSE06 levels in VASP, 3 runs (100 atoms): 143 to 538 s each on 16 vCPUs (AMD EPYC, Intel Xeon).", "r²SCAN optical spectrum in VASP, 3 runs (100 atoms): 448 to 1,352 s each on 16 vCPUs (AMD EPYC, Intel Xeon)."]}